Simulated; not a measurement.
{"formula": "SrSeO3", "space_group": "P2_1/m", "property": "surface energy and band edges", "of": {"face": "(0 1 0)", "termination": "O, with SrSeO at 1.31 Å beneath it as cut"}, "method": {"name": "r²SCAN on a slab, with HSE06 for the band edges that are marked so", "program": "dft", "known_error": "In our tests on ten faces, ionisation energies were on average 0.4 eV off in HSE06 and 0.8 in r²SCAN, and up to 1.1 and 1.7 too low (MgO), and seven faces' affinities 0.3 and 0.4 eV off on average, and up to 0.9 and 1.2; the surface energy is untested."}, "notes": ["The band edges are the crystal's own, and leave out the face's states in the gap.", "The cut parts a slightly buckled plane of atoms, and a face that ends in the whole plane can have very different values.", "The cut breaks 21.5 Sr–O (2.62 to 3.02 Å) bonds per nm², for the two new faces together.", "The slab is bare and stoichiometric. A learned potential (PET-OMat) chose its cut and starting positions, from which r²SCAN relaxed it, with its middle held. A reconstruction may have been missed.", "The remaining notes are on the crystal's structure and ground state.", "The gap in r²SCAN is typically 20 to 30% too narrow, by our tests."], "caution": "Some of these results are doubtful; see the notes after them.", "values": {"surface_energy_J_per_m2": 0.53, "ionisation_energy_eV": 6.69, "electron_affinity_eV": 2.46, "ionisation_energy_hse06_eV": 7.29, "electron_affinity_hse06_eV": 2.14, "gap_at_face_eV": 4.07, "filled_surface_states_above_valence_top_eV": 0.16, "tensile_surface_stress_averaged_over_directions_N_per_m": -0.6, "outer_atoms_move_out_from_slab_middle_A": {"O": -0.23}}, "structure": {"cell": {"a": 4.469, "b": 5.476, "c": 6.55, "beta": 107.23}, "sites": [["Sr", "2e", 0.1563, 0.25, 0.2997], ["Se", "2e", 0.4326, 0.25, 0.8422], ["O", "2e", 0.8275, 0.25, 0.8899], ["O", "4f", 0.3222, 0.0103, 0.6708]], "relaxed_in": "r²SCAN", "starting_structure": "a measured one from the Crystallography Open Database", "slab": {"atoms": 40, "thickness_A": 21.9, "surface_cell": {"a": 4.47, "b": 6.55, "gamma": 72.8}}}, "ground_state": {"method": "r²SCAN", "program": "dft", "energy_above_hull_meV_per_atom": 0, "magnetic_order": "none"}, "notes_on_the_results": {"notes": ["Relaxing moves O atoms by up to 1.2 Å, so the values are of a face that has rearranged, and may no longer end as it was cut."]}, "run_times": {"this_property": ["The learned potential PET-OMat, first guess at the structure, which DFT may not use (10 atoms): 10 s on 4 vCPUs (Intel Xeon).", "The learned potential PET-OMat, screening and relaxations of candidate slabs, 3 runs (at most 128 atoms): from 72 s (1 face) to 9.6 min (15 faces) on 16 vCPUs (AMD EPYC), summing to 12 min.", "r²SCAN relaxation in a fixed cell, 2 runs (30 atoms, cell with vacuum): 30 s (9 k-points, 6 steps) and 33 s (12 k-points, 7 steps) on 4 vCPUs (AMD EPYC 9R45).", "r²SCAN relaxation in a fixed cell, 4 runs (cell with vacuum): from 22 s (40 atoms, 12 k-points, 4 steps) to 27 s (40 atoms, 12 k-points, 5 steps) on 16 vCPUs (Intel Xeon), summing to 1.7 min.", "r²SCAN single point, 8 runs: from 10 s (10 atoms, 80 k-points) to 23 s (30 atoms, 12 k-points, cell with vacuum) on 4 vCPUs, summing to 2.3 min.", "r²SCAN single point, 4 runs (cell with vacuum): from 16 s (30 atoms, 20 k-points) to 22 s (40 atoms, 20 k-points) on 16 vCPUs (Intel Xeon), summing to 75 s.", "r²SCAN single point with band energies, 3 runs (cell with vacuum): from 37 s (40 atoms, 20 k-points, bands at 35 k-points) to 52 s (40 atoms, 20 k-points, bands at 33 k-points) on 16 vCPUs, summing to 2.2 min.", "r²SCAN single point with band energies, 2 runs (10 atoms, bands at 1 k-point): 4 s (36 k-points) and 4 s (54 k-points) on 4 vCPUs (AMD EPYC).", "HSE06 single point with band energies (10 atoms, 36 k-points, bands at 2 k-points): 10 s on 16 vCPUs (Intel Xeon).", "HSE06 single point, 3 runs (30 atoms, cell with vacuum): from 19 s (6 k-points) to 45 s (9 k-points) on 16 vCPUs, summing to 89 s.", "Together these used 5.3 vCPU-hours.", "These runs were for 3 cuts of its faces together."]}}